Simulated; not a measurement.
{"defect": "interstitial O", "place": "1.3 Å into the amorphous Al₂O₃ from interface 1, amorphous In₃GaZn₂O₈ under amorphous Al₂O₃", "stack": "amorphous Al₂O₃ on amorphous In₃GaZn₂O₈", "series": ["interstitial O in a stack of amorphous Al₂O₃ on amorphous In₃GaZn₂O₈, by its depth at interface 1, amorphous In₃GaZn₂O₈ under amorphous Al₂O₃"], "model": "The clean cell has 270 atoms and is 11.0 × 11.0 Å in the plane. It repeats 15 Å of amorphous In₃GaZn₂O₈ and 12 Å of amorphous Al₂O₃, with no vacuum. The periodic stack has 15 Å of amorphous In₃GaZn₂O₈ and 12 Å of amorphous Al₂O₃, with two abrupt interfaces and no hydrogen. Both glasses were melted and quenched together, with walls to keep their cations from mixing, on the learned potential NEP89, and then annealed on the learned potential PET-MAD, while a restraint kept the layers from polarising along the normal. This one was chosen from 8 that r²SCAN relaxed, by their energies, gaps, built-in fields and odd coordinations. It was quenched as InGaZnO₄, and In then replaced half of the Ga, evenly in depth and on the sites with more neighbours. r²SCAN aged it by keeping whichever of 882 local disturbances lowered it, and relaxed its atoms and its period at a fixed area. The glass rearranged on that replacement, with atoms moving by up to 2.1 Å, so a site may have other neighbours than in the InGaZnO₄ stack. It is one model of many possible local structures.", "method": "Plane-wave PAW DFT in our DFT code, with waves that fade out about a cutoff of 510 eV and end at 561, the one k-point (¼, ¼, ¼) and 0.01 eV of Gaussian smearing. The meta-GGA r²SCAN and the screened hybrid HSE06 each relaxed all the atoms, at a fixed lattice. The learned potential PET-MAD, which knows no charge, relaxed 78 starts near this site and proposed 32 forms. Rough neutral single points, and then the relaxed states' orbitals, suggested which charges could be stable with the Fermi level between about -0.1 and 3.9 eV on HSE06's scale below. No charge past ±4 was tried, nor past ±2 in a cell that differs from the clean one only by an O atom or an added H. r²SCAN relaxed the likeliest forms, and some that were built by rule, with the charge +2, +1, 0, −1 or −2. In each charge that it held, it also relaxed any new form among the lowest two that another learned potential found from those forms and 32 or more distortions. That search had two rounds, whose starts and forms are counted together, repeats included. The second had more and other distortions, and handed up to twice as many forms to r²SCAN. HSE06 relaxed the lowest of them and further starts, with the charge +2, +1, 0, −1 or −2. Each charge's lowest state was then solved again, in every functional, with a free spin and a search for lower electronic states. A charge counts only if it stays at the defect. Its periodic images are removed by this study's own solution of Komsa and Pasquarello's model, with a Gaussian charge and a fitted dipole between layers of calculated permittivity, lined up at the far atoms. As a check, HSE06 relaxed each state again in a cell of twice the area, without that search. A layer's band edges are calculated apart, in the same functional on a k-mesh, and lined up by the potential at its inner atoms. They are the bulk material's, and lack a thin layer's confinement, though a monolayer's are those of the lone sheet. A crystal's have r²SCAN's shift from spin–orbit coupling, which nothing else has, and a glass's lie in the tails of its bands. No energy has vibrations or temperature.", "known_errors": "Against 10 measured levels of dangling bonds at Si and SiC under SiO₂, HSE06 was 0.58 eV off on average (28% of the gap). That failed our check, as it did no better between like cases than predicting no change. On Si its +1/0 levels were on average 0.31 eV too low (28%), and its 0/−1 levels 0.13 eV too high (12%). On SiC those of a C adatom over a second-layer C, which may not be the measured centre, were 2.01 eV too high (62%). Against 46 measured levels of main-group defects in bulk crystals, placed in the middle of such stacks' channels, HSE06 gave a value for 43, and was 0.13 eV off on average (7% of the gap). That missed our marks, but beat predicting no change between like cases. Against 24 measured levels of transition metals placed likewise, HSE06 was 0.18 eV off on average (13% of the gap). That passed our check. Against 9 measured levels in insulators, which are less surely assigned, HSE06 gave a value for 7, and was 0.54 eV off on average (8% of the insulator's calculated gap), mostly too low. That missed our marks, but beat predicting no change between like cases. Against 36 measured valence offsets at insulators, HSE06 was 0.73 eV off on average (36% of their size), mostly too low. That missed our marks, but beat predicting no change between like cases. HSE06's isotropic hyperfine couplings were a median of 22% from 9 measured ones. That missed our marks, but beat predicting no change between like cases. A 4×4 k-mesh moved r²SCAN's formation energies of seven defects by up to 0.03 eV (about 1%) in a stack on Si that is 12 Å wide, and a Si vacancy's by 0.18 eV (about 5%) in one of 11 Å. The search for forms had one round unless the method says two, and it can miss a lower one, above all in a glass. After one round, a harder search put some charge over 0.1 eV lower in r²SCAN in 18 of 70 random defects, by 0.55 eV on average (19% of those formation energies) and up to 1.3. After two, a third round did so in 8 of 50 others, by 0.47 eV on average (23% of those formation energies) and up to 1.0. A state with fewer than two unpaired electrons had our DFT code's light search for lower electronic states, and its standard one lowered none of 180 such states. In 139 defects, VASP's r²SCAN levels on the same structures differed by 0.02 eV on average (0.8% of the first layer's HSE06 gap).", "notes": ["In HSE06 these atoms have left their sites in the clean stack, by up to 1.8 Å: in charge +2, Al169 and O254; in charge +1 and 0, Al169. The energies and levels of such a charge include that rearrangement.", "In charge +1 and 0 the atoms ended in different forms in HSE06 and r²SCAN, so part of their difference is one of structure.", "In HSE06's charge 0 the stack has rebonded well beyond the defect, and an atom over 5 Å away has moved by over 1 Å. Its energy and levels include that rearrangement.", "In HSE06's charge −1 and −2 the added atom has displaced one of the stack's own, which leaves O113 as the interstitial. ", "In HSE06's charge +2 and 0 the atoms that have moved or rebonded reach nearly or right across the cell, so that form may need its own periodic images. ", "The defect may have further levels in its own layer's wider gap, since a charge whose orbital lies in the bands of amorphous In₃GaZn₂O₈ can't be kept on it here.", "A level within about 1 eV of an edge of amorphous Al₂O₃ may be that of a carrier which the glass traps by itself, beside the defect.", "In charge +2 it lies 0.3 Å into the amorphous Al₂O₃ from interface 1, amorphous In₃GaZn₂O₈ under amorphous Al₂O₃.", "In charge −1 it lies 0.2 Å into the amorphous Al₂O₃ from interface 1, amorphous In₃GaZn₂O₈ under amorphous Al₂O₃.", "In charge −2 it lies 0.2 Å into the amorphous Al₂O₃ from interface 1, amorphous In₃GaZn₂O₈ under amorphous Al₂O₃.", "In HSE06 the valence band of amorphous Al₂O₃ reaches into the gap of amorphous In₃GaZn₂O₈, to 0.11 eV, so a level or a Fermi level under that lies in that band.", "At a level outside the gap of amorphous In₃GaZn₂O₈, one of the two charges would in time give its carrier to those bands. It stays at the defect here, since this thin cell's gap is wider or its own atoms hold it."], "conventions": "Edges, levels and orbitals count from each functional's own valence edge of amorphous In₃GaZn₂O₈, where that layer comes nearest to the defect. A formation energy has the Fermi level there, and exchanges atoms with O₂ molecules. Atoms keep their numbers in the clean stack. The near atoms' places count from the defect's centre, with z across the layers. Each is at its periodic image nearest that, so a bond may cross the cell's edge. An IAO charge is an atom's charge in our DFT code's intrinsic atomic orbitals. A distortion includes any shift of whole layers against each other, which so small a cell can exaggerate.", "band_edges_eV": {"HSE06": {"amorphous In₃GaZn₂O₈": {"valence": 0.0, "conduction": 2.26}, "amorphous Al₂O₃": {"valence": 0.11, "conduction": 5.55}}, "HISS": {"amorphous In₃GaZn₂O₈": {"valence": 0.0, "conduction": 3.19}, "amorphous Al₂O₃": {"valence": 0.02, "conduction": 6.53}}, "TASK": {"amorphous In₃GaZn₂O₈": {"valence": 0.0, "conduction": 2.07}, "amorphous Al₂O₃": {"valence": -0.01, "conduction": 6.11}}, "r²SCAN": {"amorphous In₃GaZn₂O₈": {"valence": 0.0, "conduction": 1.18}, "amorphous Al₂O₃": {"valence": 0.09, "conduction": 4.46}}}, "lowest held charges as the Fermi level rises through the gap of amorphous In₃GaZn₂O₈": {"HSE06": ["+1", "0", "−2"], "HISS": ["+2", "+1", "0", "−2"], "TASK": ["+1", "0", "−2"], "r²SCAN": ["+1", "0", "−2"]}, "charge_transition_levels": [{"charges": "+2/+1", "eV": {"HSE06": -0.01, "HISS": 0.27, "TASK": -1.12}, "against amorphous In₃GaZn₂O₈": {"under the valence edge": ["HSE06", "TASK"], "in the gap": ["HISS"]}, "in_HSE06": {"both_charges_can_be_the_lowest": true, "mass_weighted_distortion_angstrom_root_u": 10.4, "note": "The two charges differ in their bonds, so the distortion and any relaxation energy include that rebonding, which may have a barrier.", "from the edges of amorphous In₃GaZn₂O₈, eV": {"over_valence": -0.01, "under_conduction": 2.27}, "from the edges of amorphous Al₂O₃, eV": {"over_valence": -0.12, "under_conduction": 5.55}}}, {"charges": "+1/0", "eV": {"HSE06": 1.4, "HISS": 2.01, "TASK": 0.19, "r²SCAN": 0.36}, "against amorphous In₃GaZn₂O₈": {"in the gap": ["HSE06", "HISS", "TASK", "r²SCAN"]}, "in_HSE06": {"both_charges_can_be_the_lowest": true, "mass_weighted_distortion_angstrom_root_u": 11.2, "note": "The two charges differ in their bonds, so the distortion and any relaxation energy include that rebonding, which may have a barrier.", "from the edges of amorphous In₃GaZn₂O₈, eV": {"over_valence": 1.4, "under_conduction": 0.86}, "from the edges of amorphous Al₂O₃, eV": {"over_valence": 1.3, "under_conduction": 4.14}}}, {"charges": "0/−1", "eV": {"HSE06": 2.14, "HISS": 2.91, "TASK": 0.5, "r²SCAN": 0.92}, "against amorphous In₃GaZn₂O₈": {"in the gap": ["HSE06", "HISS", "TASK", "r²SCAN"]}, "in_HSE06": {"both_charges_can_be_the_lowest": false, "mass_weighted_distortion_angstrom_root_u": 21.4, "note": "The two charges differ in their bonds, so the distortion and any relaxation energy include that rebonding, which may have a barrier.", "from the edges of amorphous In₃GaZn₂O₈, eV": {"over_valence": 2.14, "under_conduction": 0.12}, "from the edges of amorphous Al₂O₃, eV": {"over_valence": 2.03, "under_conduction": 3.4}}}, {"charges": "0/−2", "eV": {"HSE06": 1.75, "HISS": 2.34, "TASK": 0.46, "r²SCAN": 0.75}, "against amorphous In₃GaZn₂O₈": {"in the gap": ["HSE06", "HISS", "TASK", "r²SCAN"]}, "in_HSE06": {"both_charges_can_be_the_lowest": true, "mass_weighted_distortion_angstrom_root_u": 23.0, "note": "The two charges differ in their bonds, so the distortion and any relaxation energy include that rebonding, which may have a barrier.", "from the edges of amorphous In₃GaZn₂O₈, eV": {"over_valence": 1.75, "under_conduction": 0.51}, "from the edges of amorphous Al₂O₃, eV": {"over_valence": 1.64, "under_conduction": 3.79}}}, {"charges": "−1/−2", "eV": {"HSE06": 1.36, "HISS": 1.76, "TASK": 0.41, "r²SCAN": 0.58}, "against amorphous In₃GaZn₂O₈": {"in the gap": ["HSE06", "HISS", "TASK", "r²SCAN"]}, "in_HSE06": {"both_charges_can_be_the_lowest": false, "mass_weighted_distortion_angstrom_root_u": 4.5, "note": "The two charges differ in their bonds, so the distortion and any relaxation energy include that rebonding, which may have a barrier.", "from the edges of amorphous In₃GaZn₂O₈, eV": {"over_valence": 1.36, "under_conduction": 0.9}, "from the edges of amorphous Al₂O₃, eV": {"over_valence": 1.25, "under_conduction": 4.19}, "at the fixed atoms of charge −1": {"vertical_level_eV": 2.98, "relaxation_energy_eV": 1.62}, "eV in a cell of twice the area": 1.39}}], "U = E(q+1) + E(q−1) − 2E(q), in eV, by q": {"+1": {"HSE06": 1.41, "HISS": 1.74, "TASK": 1.31}, "0": {"HSE06": 0.74, "HISS": 0.9, "TASK": 0.31, "r²SCAN": 0.56}, "−1": {"HSE06": -0.78, "HISS": -1.15, "TASK": -0.09, "r²SCAN": -0.34}}, "charge_states": [{"charge": "+2", "formation_energy_eV": {"HSE06": 0.16, "HISS": -0.71}, "in_HSE06": {"net_spin_moment_mu_B": 0, "atoms": [{"atom": "O271", "bonds_angstrom": {"O254": 1.385, "O268": 1.484}, "bond_angles_degrees": [114.5], "iao_charge": 0.01}, {"atom": "Ga7", "bonds_angstrom": {"O117": 1.838, "O119": 1.861, "O102": 1.867, "O225": 1.88}, "bond_angles_degrees": [90.2, 96.5, 97.9, 106.6, 136.2, 136.7], "iao_charge": 1.13, "iao_charge_in_the_clean_stack": 1.14}, {"atom": "O84", "bonds_angstrom": {"Al169": 1.769, "Zn59": 1.968, "In14": 2.117}, "bond_angles_degrees": [107.7, 124.7, 124.7], "iao_charge": -0.99, "iao_charge_in_the_clean_stack": -0.94}, {"atom": "In12", "bonds_angstrom": {"O74": 2.023, "O83": 2.041, "O119": 2.129, "O259": 2.141}, "bond_angles_degrees": [78.5, 86.1, 114.4, 116.1, 118.5, 136.4], "iao_charge": 1.27, "iao_charge_in_the_clean_stack": 1.26}, {"atom": "O268", "bonds_angstrom": {"O271": 1.484, "Al180": 2.014, "In3": 2.299}, "bond_angles_degrees": [85.4, 122.4, 152.1], "iao_charge": -0.47, "iao_charge_in_the_clean_stack": -0.87}, {"atom": "In29", "bonds_angstrom": {"O64": 2.092, "O261": 2.094, "O110": 2.103, "O263": 2.16, "O245": 2.194}, "iao_charge": 1.18, "iao_charge_in_the_clean_stack": 1.17}, {"atom": "O104", "bonds_angstrom": {"In38": 2.105, "In10": 2.13, "Zn44": 2.215}, "bond_angles_degrees": [98.3, 99.0, 114.0], "iao_charge": -0.98, "iao_charge_in_the_clean_stack": -0.91}, {"atom": "In31", "bonds_angstrom": {"O130": 1.997, "O70": 2.043, "O112": 2.11, "O206": 2.195}, "bond_angles_degrees": [84.4, 102.2, 103.3, 106.0, 108.4, 144.6], "iao_charge": 1.26, "iao_charge_in_the_clean_stack": 1.25}], "new_bonds_angstrom": {"Ga7–O117": 1.84, "Ga8–O130": 2.1, "Zn44–O104": 2.21, "O84–Al169": 1.77, "Al149–O254": 2.23, "O254–O271": 1.39, "O268–O271": 1.48}, "broken_bonds_angstrom": {"Ga7–O84": 2.89, "In12–O268": 2.53, "In29–O104": 2.79, "In31–O117": 2.94, "In40–O130": 2.64, "Zn47–O226": 2.44, "Al169–O254": 3.16, "Al180–O254": 3.21}, "largest_move_of_a_host_atom_angstrom": {"within 5 Å": 1.76, "beyond": 0.53}, "included_correction_for_periodic_images_eV": 0.24, "near_atoms_angstrom": {"O271": [0.13, 0.24, -1.03], "O254": [-0.06, -1.12, -0.82], "Al153": [0.72, -1.68, 0.76], "O268": [1.37, 0.58, -1.77], "O226": [2.24, -0.76, 0.18], "Al180": [2.11, 1.08, 0.03], "O113": [-2.58, 0.58, -0.31], "O202": [0.74, -1.3, 2.46], "O82": [-1.07, -2.45, 1.21], "O259": [1.28, 2.66, -0.32], "O230": [1.99, 1.16, 1.9], "Al169": [-2.34, 0.67, -2.1], "Al163": [0.95, 0.31, 3.06], "O105": [-1.69, -0.78, -2.76], "Al149": [-1.69, -2.3, -1.78], "O66": [-0.44, 1.33, 3.21], "Zn47": [2.04, -2.45, -1.57], "O119": [-1.39, 2.07, -2.64], "In12": [0.54, 2.9, -2.31], "In3": [2.59, 0.78, -3.71], "O83": [-0.43, 4.41, -1.33], "O225": [-3.42, 3.24, -1.06], "O84": [-4.04, 0.9, -2.53], "O130": [-1.82, -3.28, -3.28], "O74": [1.85, 2.76, -3.85], "Ga7": [-2.66, 3.43, -2.76], "In14": [-5.46, 1.89, -1.32], "Zn44": [3.81, 3.57, -3.25], "O112": [-4.79, -2.05, -3.34], "Zn59": [-5.02, -0.19, -3.84], "O102": [-3.18, 3.08, -4.52], "O117": [-2.68, 5.26, -2.57], "In31": [-3.55, -3.49, -4.25], "In10": [2.16, 3.51, -6.1], "O206": [-3.31, -2.68, -6.28], "O104": [4.19, 3.48, -5.43], "In38": [4.73, 1.57, -6.13], "O70": [-4.81, -4.83, -5.14], "O263": [2.54, 3.72, -8.33], "O245": [4.13, -4.95, -6.99], "O110": [5.39, 2.27, -7.94], "O261": [-4.5, 5.04, -7.65], "In29": [4.62, 4.22, -8.09], "O64": [4.5, 4.92, -10.05]}}}, {"charge": "+1", "formation_energy_eV": {"HSE06": 0.15, "HISS": -0.44, "r²SCAN": 1.01}, "in_HSE06": {"net_spin_moment_mu_B": 1, "atoms": [{"atom": "O271", "bonds_angstrom": {"O254": 1.293, "Al180": 2.002}, "bond_angles_degrees": [120.0], "iao_charge": -0.17}, {"atom": "O254", "bonds_angstrom": {"O271": 1.293, "Al153": 1.819}, "bond_angles_degrees": [116.6], "iao_charge": -0.23, "iao_charge_in_the_clean_stack": -0.9}, {"atom": "Ga7", "bonds_angstrom": {"O119": 1.856, "O117": 1.858, "O102": 1.861, "O225": 1.88}, "bond_angles_degrees": [89.9, 99.0, 99.2, 105.5, 133.2, 136.1], "iao_charge": 1.14, "iao_charge_in_the_clean_stack": 1.14}, {"atom": "O84", "bonds_angstrom": {"Al169": 1.76, "Zn59": 1.963, "In14": 2.159}, "bond_angles_degrees": [100.4, 123.4, 134.7], "iao_charge": -0.99, "iao_charge_in_the_clean_stack": -0.94}, {"atom": "In31", "bonds_angstrom": {"O130": 1.979, "O70": 2.026, "O112": 2.088, "O206": 2.168}, "bond_angles_degrees": [85.8, 101.5, 101.7, 106.6, 110.3, 143.6], "iao_charge": 1.25, "iao_charge_in_the_clean_stack": 1.25}, {"atom": "O117", "bonds_angstrom": {"Ga7": 1.858, "Ga8": 1.873, "In25": 2.213}, "bond_angles_degrees": [98.7, 109.5, 110.1], "iao_charge": -0.78, "iao_charge_in_the_clean_stack": -0.82}, {"atom": "Al169", "bonds_angstrom": {"O105": 1.724, "O84": 1.76, "O119": 1.774, "O113": 1.807}, "bond_angles_degrees": [93.4, 107.1, 108.3, 109.9, 118.0, 120.3], "iao_charge": 1.31, "iao_charge_in_the_clean_stack": 1.34}, {"atom": "Al180", "bonds_angstrom": {"O259": 1.838, "O268": 1.854, "O260": 1.889, "O226": 1.923, "O271": 2.002, "O230": 2.015}, "iao_charge": 1.24, "iao_charge_in_the_clean_stack": 1.26}], "new_bonds_angstrom": {"Ga7–O117": 1.86, "O84–Al169": 1.76, "Al180–O271": 2.0, "O254–O271": 1.29}, "broken_bonds_angstrom": {"Ga7–O84": 2.93, "In31–O117": 3.13, "Al169–O254": 3.0, "Al180–O254": 2.87}, "largest_move_of_a_host_atom_angstrom": {"within 5 Å": 1.58, "beyond": 0.52}, "hirshfeld_spins": {"O271": 0.51, "O254": 0.4}, "hyperfine_couplings_MHz": [{"atom": "O271", "isotope": "O-17", "isotropic": -51.6, "principal_values": [-245.9, 43.7, 47.4]}, {"atom": "O254", "isotope": "O-17", "isotropic": -40.8, "principal_values": [-194.0, 34.2, 37.5]}, {"atom": "O268", "isotope": "O-17", "isotropic": -13.1, "principal_values": [-21.9, -8.9, -8.7]}, {"atom": "Al153", "isotope": "Al-27", "isotropic": -13.7, "principal_values": [-15.0, -14.2, -11.9]}], "localised_orbitals": [{"eV": 2.94, "spin": "down", "filling": 0.0, "share_on_the_near_atoms": 0.68, "largest_shares": {"O271": 0.34, "O254": 0.27}}], "included_correction_for_periodic_images_eV": 0.09, "near_atoms_angstrom": {"O254": [-0.39, -0.51, 0.06], "O271": [0.05, 0.7, -0.09], "Al153": [0.74, -1.69, 0.86], "Al180": [2.02, 1.05, -0.11], "O226": [2.22, -0.86, 0.05], "O268": [1.74, 0.86, -1.94], "O113": [-2.69, 0.63, -0.23], "O105": [-1.35, -0.74, -2.39], "O230": [2.03, 1.08, 1.9], "O82": [-1.07, -2.52, 1.27], "O202": [0.8, -1.38, 2.56], "Al169": [-2.25, 0.67, -1.98], "O259": [1.42, 2.78, -0.23], "Al163": [0.96, 0.29, 3.06], "Zn47": [2.12, -2.15, -1.58], "O66": [-0.44, 1.3, 3.18], "Al149": [-1.83, -2.36, -1.89], "O119": [-1.33, 2.07, -2.57], "O260": [3.91, 0.99, 0.02], "O84": [-3.92, 0.84, -2.5], "O225": [-3.42, 3.28, -1.07], "O130": [-1.89, -3.01, -3.5], "Ga7": [-2.58, 3.43, -2.74], "Ga8": [-0.81, -5.12, -2.33], "In14": [-5.42, 1.87, -1.35], "O112": [-4.86, -1.95, -3.37], "O102": [-3.14, 3.11, -4.49], "Zn59": [-5.05, -0.05, -3.84], "O117": [-2.57, 5.28, -2.56], "In31": [-3.65, -3.37, -4.32], "In25": [-3.68, 5.44, -0.65], "O206": [-3.33, -2.66, -6.34], "O70": [-4.8, -4.81, -5.17]}}, "change of HSE06's formation energy in a cell of twice the area, eV": -0.02, "higher_forms_without_the_electronic_search": {"r²SCAN": [{"eV_higher": 0.35, "net_spin_moment_mu_B": 1, "new_bonds_angstrom": {"Ga7–O83": 2.27, "Ga7–O117": 1.87, "Ga8–O130": 2.12, "O82–O254": 1.47, "O84–Al169": 1.76, "Al149–O254": 1.99, "Al153–O271": 1.89, "Al180–O271": 1.87}, "broken_bonds_angstrom": {"Ga7–O84": 3.19, "In31–O117": 2.69, "O82–Al153": 2.47, "Al169–O254": 3.29, "Al180–O254": 3.95}}, {"eV_higher": 0.38, "net_spin_moment_mu_B": 1, "new_bonds_angstrom": {"Ga7–O117": 1.87, "O84–Al169": 1.76, "O254–O271": 1.34}, "broken_bonds_angstrom": {"Ga7–O84": 3.1, "In31–O117": 2.86, "Al165–O222": 2.6, "Al169–O254": 3.3}}, {"eV_higher": 0.54, "net_spin_moment_mu_B": 1, "new_bonds_angstrom": {"O134–Al171": 2.07, "Al189–O271": 1.99, "O239–O271": 1.39}, "broken_bonds_angstrom": {"O134–Al179": 2.52}}, {"eV_higher": 0.66, "net_spin_moment_mu_B": 1, "new_bonds_angstrom": {"Ga11–O264": 2.1, "Zn44–O104": 2.11, "O84–Al182": 1.91, "O134–Al171": 2.06, "Al156–O210": 2.17, "Al182–O271": 1.97, "O210–O271": 1.34}, "broken_bonds_angstrom": {"Zn44–O264": 2.61, "O134–Al179": 2.77, "Al182–O210": 2.76}}]}}, {"charge": "0", "formation_energy_eV": {"HSE06": 1.55, "HISS": 1.57, "r²SCAN": 1.38}, "in_HSE06": {"net_spin_moment_mu_B": 0, "atoms": [{"atom": "O271", "bonds_angstrom": {"O254": 1.49, "Al153": 1.898, "Al180": 2.07}, "bond_angles_degrees": [63.5, 96.2, 109.6], "iao_charge": -0.46}, {"atom": "Ga7", "bonds_angstrom": {"O117": 1.867, "O225": 1.875, "O119": 1.878, "O102": 1.959, "O83": 2.176}, "iao_charge": 1.11, "iao_charge_in_the_clean_stack": 1.14}, {"atom": "O84", "bonds_angstrom": {"Al169": 1.747, "Zn59": 1.923, "In14": 2.097}, "bond_angles_degrees": [109.8, 123.8, 125.9], "iao_charge": -1.0, "iao_charge_in_the_clean_stack": -0.94}, {"atom": "In31", "bonds_angstrom": {"O130": 1.992, "O70": 2.052, "O112": 2.101, "O206": 2.222}, "bond_angles_degrees": [82.8, 101.2, 104.3, 104.7, 109.3, 145.5], "iao_charge": 1.26, "iao_charge_in_the_clean_stack": 1.25}, {"atom": "O117", "bonds_angstrom": {"Ga7": 1.867, "Ga8": 1.904, "In25": 2.185}, "bond_angles_degrees": [99.0, 102.4, 108.7], "iao_charge": -0.78, "iao_charge_in_the_clean_stack": -0.82}, {"atom": "In40", "bonds_angstrom": {"O105": 2.079, "O78": 2.103, "O246": 2.14, "O90": 2.158, "O103": 2.182}, "iao_charge": 1.26, "iao_charge_in_the_clean_stack": 1.28}, {"atom": "O130", "bonds_angstrom": {"Al149": 1.854, "In31": 1.992, "Ga8": 2.0}, "bond_angles_degrees": [94.1, 116.3, 125.2], "iao_charge": -0.83, "iao_charge_in_the_clean_stack": -0.88}, {"atom": "Zn47", "bonds_angstrom": {"O246": 1.861, "O216": 1.982, "O226": 1.996, "O254": 2.282}, "bond_angles_degrees": [72.3, 80.3, 98.1, 111.0, 149.9, 165.7], "iao_charge": 1.54, "iao_charge_in_the_clean_stack": 1.53}], "new_bonds_angstrom": {"Ga7–O83": 2.18, "Ga7–O117": 1.87, "Ga8–O130": 2.0, "Zn47–O254": 2.28, "O84–Al169": 1.75, "O134–Al171": 2.13, "Al149–O254": 1.99, "Al153–O271": 1.9, "Al180–O271": 2.07, "O254–O271": 1.49}, "broken_bonds_angstrom": {"Ga7–O84": 3.22, "In31–O117": 2.82, "In40–O130": 2.71, "Zn47–O240": 2.58, "O134–Al179": 2.66, "Al169–O254": 3.25, "Al180–O254": 2.93}, "largest_move_of_a_host_atom_angstrom": {"within 5 Å": 1.85, "beyond": 1.29}, "localised_orbitals": [{"eV": 0.07, "spin": "both", "filling": 1.0, "share_on_the_near_atoms": 0.68, "largest_shares": {"O271": 0.26, "O254": 0.25, "O246": 0.09, "O226": 0.05}}], "included_correction_for_periodic_images_eV": -0.01, "near_atoms_angstrom": {"O271": [0.0, 0.0, 0.0], "O254": [-0.04, -1.22, -0.86], "Al153": [0.6, -1.62, 0.79], "Al180": [1.86, 0.89, -0.14], "O226": [2.3, -0.92, 0.07], "O268": [1.71, 0.75, -1.99], "O113": [-2.71, 0.6, -0.25], "O259": [1.14, 2.6, -0.29], "O230": [1.97, 1.07, 1.85], "O82": [-1.1, -2.43, 1.27], "O202": [0.77, -1.37, 2.53], "Al163": [0.91, 0.27, 3.02], "Al149": [-1.56, -2.25, -1.61], "Zn47": [1.99, -1.96, -1.6], "Al169": [-2.43, 0.65, -2.03], "O105": [-1.78, -0.79, -2.68], "O66": [-0.48, 1.3, 3.19], "O119": [-1.41, 1.94, -2.62], "O246": [0.95, -2.33, -3.1], "In40": [-0.42, -1.12, -4.22], "O83": [-0.59, 4.22, -1.58], "O130": [-1.79, -3.21, -3.18], "O84": [-4.12, 0.84, -2.45], "O225": [-3.43, 3.3, -1.06], "Ga7": [-2.39, 3.54, -2.6], "O216": [3.79, -2.76, -1.78], "O103": [1.42, -0.21, -4.96], "Ga8": [-0.97, -4.88, -2.44], "O90": [-1.28, 0.44, -5.43], "In14": [5.46, 1.95, -1.37], "O112": [-4.79, -2.0, -3.29], "O78": [-0.08, -2.71, -5.56], "O102": [-2.97, 3.18, -4.43], "Zn59": [-4.99, -0.15, -3.85], "In31": [-3.51, -3.43, -4.16], "O117": [-2.73, 5.38, -2.56], "In25": [-3.68, -5.49, -0.6], "O206": [-3.3, -2.61, -6.21], "O70": [-4.78, -4.75, -5.09]}}, "higher_forms_without_the_electronic_search": {"r²SCAN": [{"eV_higher": 0.03, "net_spin_moment_mu_B": 0, "new_bonds_angstrom": {"O105–Al153": 2.03, "O133–O271": 1.49, "Al168–O271": 1.86, "Al170–O222": 2.21, "Al186–O271": 1.86}, "broken_bonds_angstrom": {"In40–O105": 3.15, "O97–Al187": 2.49, "O133–Al168": 2.84, "O133–Al186": 2.61, "Al165–O222": 2.76}}, {"eV_higher": 0.18, "net_spin_moment_mu_B": 0, "new_bonds_angstrom": {"Al153–O271": 1.78, "Al169–O271": 1.93, "O254–O271": 1.5}, "broken_bonds_angstrom": {"Al153–O254": 2.81}}, {"eV_higher": 0.32, "net_spin_moment_mu_B": 0, "new_bonds_angstrom": {"O105–O254": 1.49, "Al149–O254": 1.82, "Al153–O271": 1.86, "Al169–O271": 1.72, "Al170–O222": 2.24, "Al180–O271": 1.9}, "broken_bonds_angstrom": {"O97–Al187": 2.49, "Al165–O222": 2.75, "Al169–O254": 2.56, "Al180–O254": 3.55}}, {"eV_higher": 0.37, "net_spin_moment_mu_B": 0, "new_bonds_angstrom": {"O115–O271": 1.45, "Al146–O271": 1.82, "Al157–O230": 2.18, "Al169–O268": 2.19, "Al182–O271": 2.05}, "broken_bonds_angstrom": {"O115–Al146": 2.55}}, {"eV_higher": 0.42, "net_spin_moment_mu_B": 0, "new_bonds_angstrom": {"O113–O271": 1.53, "Al146–O271": 1.95, "Al169–O268": 1.96, "Al182–O271": 1.85}}, {"eV_higher": 0.53, "net_spin_moment_mu_B": 0, "new_bonds_angstrom": {"O84–Al182": 2.05, "Al182–O271": 1.81, "O210–O271": 1.44}, "broken_bonds_angstrom": {"Al182–O210": 2.68}}, {"eV_higher": 0.71, "net_spin_moment_mu_B": 0, "new_bonds_angstrom": {"O113–O271": 1.47, "Al169–O271": 1.81, "Al182–O271": 1.74}, "broken_bonds_angstrom": {"O113–Al182": 2.89}}, {"eV_higher": 0.76, "net_spin_moment_mu_B": 0, "new_bonds_angstrom": {"In25–O134": 2.27, "In38–O138": 2.37, "O105–Al153": 1.92, "O105–O254": 1.55, "O113–Al149": 1.75, "O134–Al171": 1.98, "Al146–O271": 1.76, "Al169–O271": 1.78, "Al182–O271": 1.83}, "broken_bonds_angstrom": {"In40–O105": 3.27, "O105–Al149": 2.81, "O113–Al146": 3.94, "O134–Al182": 2.68}}, {"eV_higher": 0.8, "net_spin_moment_mu_B": 0, "new_bonds_angstrom": {"Al163–O271": 1.9, "O254–O271": 1.5}}, {"eV_higher": 0.81, "net_spin_moment_mu_B": 2, "new_bonds_angstrom": {"O115–Al182": 1.94, "O134–Al171": 1.94, "Al146–O271": 1.89, "Al182–O271": 1.94, "Al189–O271": 1.93}, "broken_bonds_angstrom": {"O97–Al187": 2.48, "O134–Al182": 2.88, "Al165–O222": 2.52}}]}}, {"charge": "−1", "formation_energy_eV": {"HSE06": 3.7, "HISS": 4.49, "r²SCAN": 2.3}, "in_HSE06": {"net_spin_moment_mu_B": 1, "atoms": [{"atom": "O271", "bonds_angstrom": {"Al146": 1.742, "Al182": 1.814, "Al169": 1.827}, "bond_angles_degrees": [95.9, 122.5, 123.4], "iao_charge": -0.91}, {"atom": "O254", "bonds_angstrom": {"Al169": 1.802, "Al153": 1.902, "Al180": 1.987}, "bond_angles_degrees": [97.5, 106.6, 130.0], "iao_charge": -0.64, "iao_charge_in_the_clean_stack": -0.9}, {"atom": "O105", "bonds_angstrom": {"Al153": 1.942, "Al169": 1.962, "Al149": 2.023}, "bond_angles_degrees": [89.4, 99.1, 107.8], "iao_charge": -0.72, "iao_charge_in_the_clean_stack": -0.91}, {"atom": "In40", "bonds_angstrom": {"O130": 2.082, "O78": 2.099, "O246": 2.123, "O103": 2.195, "O90": 2.214}, "iao_charge": 1.25, "iao_charge_in_the_clean_stack": 1.28}, {"atom": "O113", "bonds_angstrom": {"Al182": 1.766, "Al149": 1.766, "Al169": 1.772}, "bond_angles_degrees": [99.6, 104.8, 127.3], "iao_charge": -0.92, "iao_charge_in_the_clean_stack": -0.89}, {"atom": "Al146", "bonds_angstrom": {"O271": 1.742, "O225": 1.81, "O115": 1.815, "O133": 1.818}, "bond_angles_degrees": [88.6, 95.5, 97.3, 101.1, 117.1, 157.4], "iao_charge": 1.35, "iao_charge_in_the_clean_stack": 1.36}, {"atom": "O134", "bonds_angstrom": {"Al171": 1.929, "Al149": 1.937, "Al179": 2.07, "In25": 2.228}, "bond_angles_degrees": [97.6, 98.6, 102.4, 112.9, 114.5, 129.3], "iao_charge": -0.84, "iao_charge_in_the_clean_stack": -0.89}, {"atom": "Al182", "bonds_angstrom": {"O113": 1.766, "O210": 1.79, "O271": 1.814, "O62": 1.829}, "bond_angles_degrees": [82.1, 94.4, 102.0, 110.7, 118.7, 149.0], "iao_charge": 1.36, "iao_charge_in_the_clean_stack": 1.36}], "new_bonds_angstrom": {"In25–O134": 2.23, "In38–O138": 2.49, "O105–Al153": 1.94, "O113–Al149": 1.77, "O134–Al171": 1.93, "Al146–O271": 1.74, "Al169–O271": 1.83, "Al182–O271": 1.81, "Al188–O229": 2.05}, "broken_bonds_angstrom": {"In40–O105": 2.97, "O113–Al146": 3.85, "O134–Al182": 2.81}, "largest_move_of_a_host_atom_angstrom": {"within 5 Å": 1.86, "beyond": 0.53}, "hirshfeld_spins": {"O254": 0.48, "O105": 0.41}, "hyperfine_couplings_MHz": [{"atom": "O254", "isotope": "O-17", "isotropic": -35.7, "principal_values": [-211.5, 51.7, 52.6]}, {"atom": "O105", "isotope": "O-17", "isotropic": -44.1, "principal_values": [-194.0, 30.6, 31.1]}, {"atom": "O246", "isotope": "O-17", "isotropic": -2.6, "principal_values": [-7.9, 0.0, 0.0]}, {"atom": "Al149", "isotope": "Al-27", "isotropic": -5.2, "principal_values": [-7.5, -7.3, -0.8]}], "included_correction_for_periodic_images_eV": 0.09, "near_atoms_angstrom": {"O254": [0.03, 0.33, 0.21], "Al153": [0.48, -1.48, 0.57], "Al169": [-1.41, 0.3, -0.87], "O105": [-0.24, -1.24, -1.21], "Al180": [1.88, 0.99, -0.14], "O226": [2.23, -0.83, -0.02], "O268": [1.7, 0.84, -1.98], "O202": [0.65, -1.3, 2.36], "O271": [-2.63, 0.92, 0.34], "O82": [-1.23, -2.34, 1.0], "O230": [2.03, 1.12, 1.86], "O259": [1.24, 2.7, -0.27], "O113": [-2.7, -0.87, -1.18], "Al163": [0.87, 0.32, 2.93], "Zn47": [1.99, -2.1, -1.57], "Al149": [-1.87, -2.42, -1.38], "O66": [-0.49, 1.4, 3.14], "O133": [-1.51, 3.27, 0.98], "Al182": [-3.82, -0.43, 0.12], "Al146": [-3.11, 2.59, 0.43], "O246": [1.19, -2.57, -3.17], "O130": [-1.83, -2.44, -3.2], "In40": [-0.29, -1.43, -4.17], "O210": [-3.89, -1.45, 1.58], "Al171": [-3.06, -3.09, 1.3], "O134": [-3.48, -3.13, -0.58], "O225": [-3.35, 3.47, -1.13], "O103": [1.47, -0.37, -4.94], "O115": [-4.83, 2.04, 0.58], "O90": [-1.18, 0.26, -5.28], "O62": [-5.42, -1.01, -0.54], "Al179": [-5.23, -2.58, -1.54], "O78": [0.06, -2.97, -5.56], "In25": [-3.66, -5.34, -0.79]}}, "change of HSE06's formation energy in a cell of twice the area, eV": 0.05, "higher_forms_without_the_electronic_search": {"r²SCAN": [{"eV_higher": 0.04, "net_spin_moment_mu_B": 1, "new_bonds_angstrom": {"In38–O138": 2.44, "O105–Al153": 1.93, "O113–Al149": 1.85, "O115–Al182": 2.14, "O134–Al171": 2.0, "Al146–O271": 1.74, "Al169–O271": 1.81, "Al182–O271": 1.83}, "broken_bonds_angstrom": {"In40–O105": 2.98, "O97–Al187": 2.51, "O113–Al146": 3.75, "O134–Al182": 2.79, "Al165–O222": 2.67}}, {"eV_higher": 0.16, "net_spin_moment_mu_B": 1, "new_bonds_angstrom": {"O115–Al182": 1.94, "O134–Al171": 1.95, "Al146–O271": 1.88, "Al156–O210": 2.18, "Al182–O271": 1.94, "Al189–O271": 2.07}, "broken_bonds_angstrom": {"O134–Al182": 2.92}}, {"eV_higher": 0.49, "net_spin_moment_mu_B": 1, "new_bonds_angstrom": {"O105–Al153": 1.91, "O113–Al149": 2.01, "O134–Al171": 1.94, "Al146–O271": 1.82, "Al169–O271": 1.87, "Al170–O222": 2.24, "Al182–O271": 1.89}, "broken_bonds_angstrom": {"In40–O105": 3.03, "O97–Al187": 2.54, "O113–Al146": 3.6, "O134–Al179": 2.4, "Al165–O222": 2.76}}, {"eV_higher": 0.79, "net_spin_moment_mu_B": 1, "new_bonds_angstrom": {"O134–Al171": 2.23, "Al146–O271": 1.85, "Al182–O271": 1.91}}]}}, {"charge": "−2", "formation_energy_eV": {"HSE06": 5.06, "HISS": 6.25, "r²SCAN": 2.88}, "in_HSE06": {"net_spin_moment_mu_B": 0, "atoms": [{"atom": "O271", "bonds_angstrom": {"Al146": 1.735, "Al182": 1.801, "Al169": 1.883}, "bond_angles_degrees": [96.4, 122.8, 124.8], "iao_charge": -0.9}, {"atom": "In25", "bonds_angstrom": {"O106": 2.107, "O117": 2.187, "O122": 2.194, "O134": 2.215, "O225": 2.253}, "iao_charge": 1.31, "iao_charge_in_the_clean_stack": 1.31}, {"atom": "O229", "bonds_angstrom": {"Al171": 1.835, "Al172": 1.962, "Al188": 1.984}, "bond_angles_degrees": [93.2, 94.4, 97.7], "iao_charge": -0.88, "iao_charge_in_the_clean_stack": -0.86}, {"atom": "In40", "bonds_angstrom": {"O130": 2.077, "O246": 2.115, "O78": 2.117, "O103": 2.205, "O90": 2.249}, "iao_charge": 1.26, "iao_charge_in_the_clean_stack": 1.28}, {"atom": "O105", "bonds_angstrom": {"Al149": 1.857, "Al169": 1.904, "Al153": 1.923}, "bond_angles_degrees": [90.1, 94.1, 112.7], "iao_charge": -0.94, "iao_charge_in_the_clean_stack": -0.91}, {"atom": "O97", "bonds_angstrom": {"Al165": 1.8, "Al170": 1.811, "In9": 2.165}, "bond_angles_degrees": [106.1, 114.5, 132.9], "iao_charge": -0.88, "iao_charge_in_the_clean_stack": -0.86}, {"atom": "Al187", "bonds_angstrom": {"O99": 1.752, "O92": 1.769, "O251": 1.808, "O249": 1.893}, "bond_angles_degrees": [90.5, 95.5, 106.5, 114.8, 115.7, 124.3], "iao_charge": 1.33, "iao_charge_in_the_clean_stack": 1.33}, {"atom": "O113", "bonds_angstrom": {"Al182": 1.749, "Al149": 1.771, "Al169": 1.827}, "bond_angles_degrees": [99.9, 100.3, 129.0], "iao_charge": -0.92, "iao_charge_in_the_clean_stack": -0.89}], "new_bonds_angstrom": {"In25–O134": 2.22, "In38–O138": 2.46, "O105–Al153": 1.92, "O113–Al149": 1.77, "O134–Al171": 1.93, "Al146–O271": 1.73, "Al169–O271": 1.88, "Al182–O271": 1.8, "Al188–O229": 1.98}, "broken_bonds_angstrom": {"In25–O229": 2.55, "In40–O105": 2.88, "O97–Al187": 2.54, "O113–Al146": 3.83, "O134–Al182": 2.8, "Al165–O222": 2.61}, "largest_move_of_a_host_atom_angstrom": {"within 5 Å": 1.86, "beyond": 0.55}, "included_correction_for_periodic_images_eV": 0.32, "near_atoms_angstrom": {"O254": [0.08, 0.43, 0.4], "Al169": [-1.28, 0.23, -0.78], "Al153": [0.44, -1.4, 0.53], "O105": [-0.29, -1.34, -1.24], "Al180": [1.8, 1.0, -0.08], "O226": [2.23, -0.82, -0.02], "O268": [1.67, 0.83, -1.96], "O202": [0.66, -1.31, 2.35], "O271": [-2.62, 0.91, 0.35], "O82": [-1.26, -2.34, 1.04], "Al163": [0.85, 0.34, 2.84], "O113": [-2.68, -0.87, -1.18], "O259": [1.29, 2.76, -0.28], "O230": [2.12, 1.15, 1.89], "Zn47": [1.9, -2.1, -1.54], "Al149": [-1.81, -2.4, -1.42], "O66": [-0.48, 1.42, 3.18], "Al182": [-3.79, -0.44, 0.1], "Al146": [-3.1, 2.57, 0.44], "Al172": [-0.52, -4.03, 0.7], "O246": [1.25, -2.61, -3.19], "In40": [-0.27, -1.47, -4.12], "O130": [-1.85, -2.5, -3.24], "Al171": [-3.07, -3.07, 1.3], "O134": [-3.51, -3.13, -0.58], "O225": [-3.35, 3.46, -1.12], "O103": [1.47, -0.38, -4.91], "O229": [-2.28, -4.73, 1.23], "O90": [-1.19, 0.23, -5.27], "Al188": [-1.97, -4.79, 3.19], "O78": [0.07, -2.99, -5.55], "In25": [-3.69, -5.33, -0.82], "O117": [-2.76, -5.24, -2.79], "O122": [-5.02, 4.89, 0.74], "O106": [-5.28, -4.4, -1.84], "Al165": [-4.05, -2.65, 6.94], "O251": [-4.68, -4.41, 6.75], "Al170": [-1.74, -2.66, 8.91], "O97": [-3.48, -3.07, 8.59], "O99": [-3.03, 4.67, 8.61], "O249": [5.22, 4.39, 7.66], "Al187": [-4.46, -5.39, 8.25], "In9": [-4.46, -3.1, 10.52], "O92": [-5.36, -4.83, 9.67]}}, "change of HSE06's formation energy in a cell of twice the area, eV": 0.08, "higher_forms_without_the_electronic_search": {"r²SCAN": [{"eV_higher": 0.97, "net_spin_moment_mu_B": 0, "new_bonds_angstrom": {"In38–O138": 2.47, "O115–Al182": 1.99, "O134–Al171": 1.95, "Al146–O271": 1.81, "Al156–O210": 2.17, "Al182–O271": 1.82, "Al189–O271": 1.88}, "broken_bonds_angstrom": {"In31–O206": 2.67, "O134–Al182": 2.92}}]}}], "to_add_to_HSE06's_formation_energies_eV": {"with O from amorphous Al₂O₃ that is in equilibrium with the element Al": 5.0}, "charges_tried_and_not_held": {"r²SCAN": {"+2": "the charge or a change of bonds went elsewhere in the stack"}}, "agreement_of_the_functionals": {"formation_energies_of_one_sign": "3 of 5"}, "run_times": ["r²SCAN relaxation in our DFT code, 12 runs (270 to 271 atoms): 64 to 939 s each on 16 vCPUs (AMD EPYC, AMD EPYC 9755, Intel Xeon, Intel Xeon 6975P-C).", "search of the defect's forms with the learned potential PET-MAD, 2 runs (271 atoms): 353 to 537 s each on 16 vCPUs (AMD EPYC).", "r²SCAN single point with a search for lower states in our DFT code (270 atoms): 129 s on 16 vCPUs (AMD EPYC).", "r²SCAN rough single points on the proposed forms in our DFT code, 6 runs (271 atoms): 154 to 260 s each on 16 vCPUs (AMD EPYC 9755, Intel Xeon, Intel Xeon 6975P-C).", "relaxations with a learned potential, and not DFT, 7 runs (271 atoms): 7 to 21 s each on one shared H100.", "r²SCAN single point with a search for lower states in our DFT code, 4 runs (271 atoms): 12 to 17 s each on one H100.", "r²SCAN relaxation in our DFT code, 27 runs (270 to 271 atoms): 13 to 46 s each on one H100.", "HSE06 relaxation in our DFT code, 2 runs (270 to 540 atoms): 25 to 32 s each on one H200.", "HSE06 single point with a search for lower states in our DFT code (270 atoms): 598 s on 32 vCPUs (AMD EPYC).", "HSE06 relaxation in our DFT code, 13 runs (271 to 541 atoms): 19 to 112 s each on one H100.", "HSE06 single point with a search for lower states in our DFT code, 8 runs (271 atoms): 37 to 258 s each on one H100.", "HISS single point with a search for lower states in our DFT code, 5 runs (271 atoms): 53 to 61 s each on one H100.", "HISS single point with a search for lower states in our DFT code (270 atoms): 909 s on 32 vCPUs (Intel Xeon).", "TASK single point with a search for lower states in our DFT code, 5 runs (271 atoms): 13 to 16 s each on one H100.", "TASK single point with a search for lower states in our DFT code (270 atoms): 136 s on 16 vCPUs (AMD EPYC)."]}